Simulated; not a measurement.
{"formula": "TlSrNbS4", "space_group": "P2_1/m", "property": "Bader charges", "method": {"name": "r²SCAN+rVV10, with Bader's analysis of the density", "program": "our DFT code", "known_error": "In our tests on over 100 crystals, our DFT code's and VASP's mean charges of an element differed by 0.01 e in the median, and by about 0.3 e at most, in perchlorates, where our DFT code's match a calculation with all the electrons."}, "notes": ["Sites are numbered by element in the order of the structure's list, and are given only where an element's atoms differ by 0.05 e or more.", "A Bader charge is not an oxidation state: in a salt it's usually smaller, and in an alloy it also counts how the atoms share the space.", "Our own script averages the atoms' charges, and gives any maximum of the density on a bond between two like atoms of a non-metal or metalloid to those atoms.", "The values leave out spin–orbit coupling.", "The remaining notes are on the crystal's structure and ground state.", "The gap in r²SCAN+rVV10 is typically 20 to 30% too narrow, by our tests."], "structure": {"cell": {"a": 7.018, "b": 6.798, "c": 8.608, "beta": 107.69}, "sites": [["Tl", "2e", 0.2279, 0.25, 0.4348], ["Sr", "2e", 0.2653, 0.25, 0.9425], ["Nb", "2e", 0.7138, 0.25, 0.8084], ["S", "2e", 0.9059, 0.25, 0.0735], ["S", "2e", 0.9083, 0.25, 0.6402], ["S", "4f", 0.4997, 0.01, 0.2365]], "relaxed_in": "r²SCAN+rVV10", "starting_structure": "a calculated one from the Alexandria database"}, "values": {"mean_charges_e": {"Tl": 0.69, "Sr": 1.56, "Nb": 1.89, "S": -1.03}, "charges_of_unlike_sites_e": {"S1": -1.06, "S2": -1.01, "S3": -1.03}, "mean_basin_volumes_Å3": {"Tl": 31.1, "Sr": 19.2, "Nb": 13.9, "S": 32.9}}, "ground_state": {"method": "r²SCAN+rVV10", "program": "our DFT code", "energy_above_hull_meV_per_atom": 27, "magnetic_order": "none"}, "run_times": {"this_property": ["Our DFT code, r²SCAN+rVV10 single point with Bader charges (14 atoms, 96 k-points): 16 s on 16 vCPUs (Intel Xeon)."]}}